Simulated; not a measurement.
{"film": "amorphous In–Ga–Zn oxide (In:Ga:Zn = 1:2:1)", "defect": "an oxygen vacancy", "method": "Plane-wave PAW DFT in VASP 6.6.1, with the potentials In_d, Ga_d_GW, Zn, O and H, at 450 eV, in a periodic amorphous cell of about 72 metal atoms, made self-consistent at the one k-point (¼, ¼, ¼). Each run begins with a rough one in PBEsol, which in a charged cell gives a BRMIX warning, as it starts from neutral atoms. Every run is a single point at a structure that r²SCAN relaxed in our DFT code, in a cell that a learned potential had quenched. A defect's structure is a minimum from a search about one site. It needn't be the lowest there, nor its charge the stable one. The cell has one defect for about 100 O, and a uniform background cancels any charge. Its O are matched to the perfect film's by the least movement, which also names any vacant site, and a distance from the defect is from the nearest of that site and its H. r²SCAN and LAK are meta-GGAs, and HSE06 is a screened hybrid. A hyperfine coupling, as ESR or ENDOR sees it, is between the cell's one unpaired electron and a nucleus, with the atoms at rest, scalar relativity and no spin–orbit coupling. It has an isotropic (Fermi contact) part and a dipolar one, and its principal values include both. The core's polarisation is included for O, and left out for the metals. The nuclear g-factors are 5.586 for ¹H, −0.758 for ¹⁷O, 1.231 for ¹¹⁵In, 1.344 for ⁶⁹Ga and 0.350 for ⁶⁷Zn, from PySCF's table. An atom's spin is that within its own sphere, so the atoms' spins add up to less than one, and H's small sphere holds only about 37% of a neutral H atom's. The spread is the share of the atoms over which the spin lies, by the participation ratio of their spins' sizes. The pattern's standard deviation is that in field of all the ESR lines together, resolved splittings included, from the couplings of all the cell's In, Ga and H, taken as those isotopes, over all directions, at a g of 2 and in a much greater field. It isn't one line's width, and where one nucleus gives most of it, ESR may see separate lines. In, Ga and Zn count as bonded to O within 2.65, 2.35 and 2.5 Å, and to H within 2.45, 2.2 and 2.25, and H to O within 1.3.", "film's_making": "The film is modelled by 8 cubic, periodic and stoichiometric cells of 171 atoms, with no surface and no hydrogen of their own. A learned potential cooled each from a melt, at 10 K/ps from 1,900 to 700 K, at no pressure. r²SCAN relaxed the cells to zero pressure, though a cube keeps a shear stress of about 1 GPa, and aged them: it put a vacancy (neutral, and +2) or a proton at each O, or a hydride beside each metal atom, relaxed, undid that and relaxed again, and kept any form that was over 0.04 eV lower with no O–O or metal–metal bond. A wider search can still find lower ones. A sputtered or ALD film isn't made so, and its structure may differ.", "known_errors": "Such a form is almost never the stable one, and many sites have none. Of about 2,100, 99% lay over the mean of the two neighbouring charges in HSE06, and a neutral H atom by 1.7 to 3.2 eV. In eight small radicals in r²SCAN, each element's largest principal values were on average within 3% of those of PySCF with all electrons. In another, whose spin lies in a p orbital of O, r²SCAN's isotropic part there was 50% too large, and HSE06's 4%. At a Zn with spin in its d shell, the core's term that is left out can exceed the isotropic coupling. In six defects' cells in r²SCAN, four k-points moved the largest isotropic coupling by at most 3%, though in three the gap closed, so a larger cell, which wasn't tried, might not hold the electron so. LAK's and HSE06's values are at r²SCAN's structure, and would differ at their own. No second code has repeated a film.", "lab_check": "Against the largest principal values at ten nuclei, of interstitial Zn in ZnSe, H in CaF₂, muonium in MgO and the radicals ZnH, GaO and InO, HSE06's median miss was 5%, with eight within 30%, which passes our bars of 15% and three quarters. r²SCAN's was 5%, and LAK's 6%. But the only Ga and In among them, in GaO and InO, were 46 and 68% too small in HSE06, 30 and 44% in r²SCAN, and 10 and 12% in LAK. We found no measured coupling of a vacancy, or in a film.", "series": "Hyperfine couplings: oxygen vacancies in amorphous In–Ga–Zn oxide (In:Ga:Zn = 1:2:1)", "cell": {"name": "cell 1, site 136", "atoms_with_no_defect": "In18 Ga36 Zn18 O99", "side_Å": 12.86, "film's_density_g/cm³": 5.66}, "charge": "+1", "metals_about_the_vacant_site_in_the_perfect_film": "Ga3", "atoms_within_4_Å_of_the_defect_or_described_below,_by_their_numbers_in_this_cell,_xyz_in_Å": "the vacant site: 0.00 0.00 0.00; O 77: -0.43 -1.41 -0.63; Ga 45: -1.75 0.08 -0.58; Ga 48: 0.61 1.65 0.71; Ga 43: 1.28 -1.18 -1.26; Zn 61: -0.89 -0.03 2.59; O 130: -2.40 0.03 1.35; O 138: 2.07 1.88 -0.39; O 116: 1.41 0.25 -2.45; O 151: 0.83 1.12 2.49; O 148: -1.54 0.34 -2.42; O 93: 2.72 -1.26 -0.12; O 89: -0.11 -1.75 2.51; O 146: -2.49 1.92 -0.34; O 166: -3.17 -1.26 -0.62; Ga 19: 1.80 2.03 -2.29; In 3: -1.84 -3.04 -0.66; O 133: 0.02 3.44 1.19; O 154: 0.24 3.03 -2.48; O 142: 1.84 -2.16 -2.78; Zn 66: -1.40 2.12 -3.07; Zn 59: -1.72 3.60 0.17; Zn 69: 2.05 0.16 3.67", "about_this_form": ["A wider search in r²SCAN has since found a lower form at this site and charge."], "electrons": "one more than O²⁻, OH⁻, H⁻ and H₂ need", "spin's_spread": {"r²SCAN": 0.03, "LAK": 0.03, "HSE06": 0.026}, "atom_with_the_most_spin_in_its_sphere": {"r²SCAN": "Ga 48", "LAK": "Ga 48", "HSE06": "Ga 48"}, "nuclei,_which_are_any_H_and_the_atoms_with_the_most_spin_or_contact_density": [{"nucleus": "⁶⁹Ga of atom 48", "neighbours": "O at 1.84, 1.87 and 1.95 Å; nearest metal Zn at 2.94 Å", "from_the_defect_Å": 1.9, "in_the_perfect_film": "O at 1.89, 1.91, 1.93, 1.98 and 2.02 Å; nearest metal Ga at 2.75 Å", "moved_from_there_Å": 1.49, "spin_in_s,_p_and_d": {"r²SCAN": "0.139 0.126 0.006", "LAK": "0.143 0.125 0.004", "HSE06": "0.143 0.128 0.009"}, "isotropic_coupling_MHz": {"r²SCAN": 2720, "LAK": 2830, "HSE06": 2759}, "principal_values_MHz": {"r²SCAN": [2639, 2642, 2879], "LAK": [2744, 2746, 2998], "HSE06": [2676, 2678, 2922]}}, {"nucleus": "¹⁷O of atom 138", "neighbours_(and_how_many_O_each_metal_has)": "Ga at 1.84 Å (3 O), Ga at 1.90 Å (4 O), Ga at 1.92 Å (4 O)", "from_the_defect_Å": 2.83, "in_the_perfect_film": "Ga at 1.85 Å (4 O), Ga at 1.89 Å (4 O), Ga at 1.91 Å (5 O)", "moved_from_there_Å": 0.12, "spin_in_s,_p_and_d": {"r²SCAN": "0.006 0.056 0.000", "LAK": "0.007 0.060 0.000", "HSE06": "0.007 0.054 0.000"}, "isotropic_coupling_MHz": {"r²SCAN": -58.1, "LAK": -59.6, "HSE06": -57.3}, "principal_values_MHz": {"r²SCAN": [-46.1, -46.5, -81.6], "LAK": [-47.8, -48.2, -82.8], "HSE06": [-45.5, -46.1, -80.5]}}, {"nucleus": "¹⁷O of atom 151", "neighbours_(and_how_many_O_each_metal_has)": "Ga at 1.87 Å (3 O), Zn at 1.96 Å (4 O), Zn at 2.08 Å (4 O), In at 2.18 Å (6 O)", "from_the_defect_Å": 2.85, "in_the_perfect_film": "Ga at 1.89 Å (5 O), Zn at 1.93 Å (4 O), Zn at 2.01 Å (4 O), In at 2.20 Å (6 O)", "moved_from_there_Å": 0.12, "spin_in_s,_p_and_d": {"r²SCAN": "0.007 0.055 0.000", "LAK": "0.007 0.059 0.000", "HSE06": "0.007 0.054 0.000"}, "isotropic_coupling_MHz": {"r²SCAN": -59.0, "LAK": -60.4, "HSE06": -59.8}, "principal_values_MHz": {"r²SCAN": [-47.6, -47.8, -81.8], "LAK": [-49.2, -49.3, -82.6], "HSE06": [-48.3, -48.7, -82.4]}}, {"nucleus": "⁶⁹Ga of atom 45", "neighbours": "O at 1.87, 1.94, 2.00, 2.00 and 2.03 Å; nearest metal Ga at 2.95 Å", "from_the_defect_Å": 1.85, "in_the_perfect_film": "O at 1.86, 1.88, 1.92, 1.98 and 2.06 Å; nearest metal Ga at 2.90 Å", "moved_from_there_Å": 0.2, "spin_in_s,_p_and_d": {"r²SCAN": "0.003 0.009 0.009", "LAK": "0.001 0.007 0.009", "HSE06": "0.003 0.010 0.009"}, "isotropic_coupling_MHz": {"r²SCAN": 44.8, "LAK": 24.2, "HSE06": 52.8}, "principal_values_MHz": {"r²SCAN": [32.9, 34.5, 66.9], "LAK": [11.3, 13.3, 48.0], "HSE06": [40.4, 41.8, 76.2]}}, {"nucleus": "⁶⁷Zn of atom 69", "neighbours": "O at 1.96, 1.98, 2.01 and 2.07 Å; nearest metal In at 2.89 Å", "from_the_defect_Å": 4.21, "in_the_perfect_film": "O at 1.93, 1.99, 1.99 and 2.06 Å; nearest metal In at 2.88 Å", "moved_from_there_Å": 0.24, "spin_in_s,_p_and_d": {"r²SCAN": "0.003 0.003 0.002", "LAK": "0.003 0.003 0.002", "HSE06": "0.003 0.003 0.001"}, "isotropic_coupling_MHz": {"r²SCAN": 12.7, "LAK": 11.4, "HSE06": 12.0}, "principal_values_MHz": {"r²SCAN": [11.7, 12.1, 14.2], "LAK": [10.5, 10.8, 13.0], "HSE06": [11.2, 11.4, 13.4]}}, {"nucleus": "¹¹⁵In of atom 3", "neighbours": "O at 2.13, 2.13, 2.14, 2.16, 2.22 and 2.44 Å; nearest metal Zn at 3.02 Å", "from_the_defect_Å": 3.61, "in_the_perfect_film": "O at 2.11, 2.14, 2.15, 2.17, 2.21 and 2.35 Å; nearest metal Zn at 2.88 Å", "moved_from_there_Å": 0.2, "spin_in_s,_p_and_d": {"r²SCAN": "0.002 0.002 0.001", "LAK": "0.001 0.002 0.001", "HSE06": "0.002 0.002 0.001"}, "isotropic_coupling_MHz": {"r²SCAN": 48.3, "LAK": 41.0, "HSE06": 43.6}, "principal_values_MHz": {"r²SCAN": [45.7, 46.2, 53.0], "LAK": [38.2, 38.8, 46.0], "HSE06": [41.1, 41.6, 48.1]}}], "ESR_pattern's_standard_deviation_mT": {"whole": {"r²SCAN": 109.0, "LAK": 113.3, "HSE06": 110.5}, "without_the_nucleus_that_adds_most": {"r²SCAN": 7.9, "LAK": 6.2, "HSE06": 6.9}}, "run_times": ["r²SCAN single point with spin, and hyperfine couplings, in VASP (170 atoms): 2,916 s on 16 vCPUs (AMD EPYC).", "LAK single point with spin, and hyperfine couplings, in VASP (170 atoms): 3,130 s on 16 vCPUs (AMD EPYC).", "HSE06 single point with spin, and hyperfine couplings, in VASP (170 atoms): 3,654 s on 32 vCPUs (AMD EPYC)."]}